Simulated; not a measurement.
{"formula": "AlPO4", "space_group": "R-3", "property": "surface energy and band edges", "of": {"face": "(0 2 -2 1)", "termination": "half a plane of O, with O at 0.33 Å, half a plane of O at 0.76 Å and O at 1.03 Å beneath it as cut"}, "method": {"name": "r²SCAN on a slab, with HSE06 for the band edges that are marked so", "program": "dft", "known_error": "In our tests on ten faces, ionisation energies were on average 0.4 eV off in HSE06 and 0.8 in r²SCAN, and up to 1.1 and 1.7 too low (MgO), and seven faces' affinities 0.3 and 0.4 eV off on average, and up to 0.9 and 1.2; the surface energy is untested."}, "notes": ["The cut parts groups that share a corner in the crystal, and leaves the bridging O on only one of them. Such a face may bond again in a way that wasn't found, and lie much lower.", "The band edges are the crystal's own, and leave out the face's states in the gap.", "The cut isn't flat, but goes round some atoms.", "The cut breaks 4.2 Al–O (1.74 Å) bonds per nm², for the two new faces together.", "The slab is bare and stoichiometric. A learned potential (PET-OMat) chose its cut and starting positions, from which r²SCAN relaxed it, with its middle held. A reconstruction may have been missed.", "The remaining notes are on the crystal's structure and ground state.", "The gap in r²SCAN is typically 20 to 30% too narrow, by our tests."], "caution": "Some of these results are doubtful; see the notes after them.", "values": {"surface_energy_J_per_m2": 0.85, "ionisation_energy_eV": 9.49, "electron_affinity_eV": 3.01, "ionisation_energy_hse06_eV": 10.4, "electron_affinity_hse06_eV": 2.83, "gap_at_face_eV": 4.01, "filled_surface_states_above_valence_top_eV": 2.18, "empty_surface_states_below_conduction_bottom_eV": 0.29, "tensile_surface_stress_averaged_over_directions_N_per_m": 0.1, "outer_atoms_move_out_from_slab_middle_A": {"O": -0.47}}, "structure": {"cell": {"a": 20.885, "c": 5.011}, "sites": [["Al", "18f", 0.0493, 0.2479, 0.3056], ["P", "18f", 0.0505, 0.8049, 0.2091], ["O", "18f", 0.0095, 0.5847, 0.9859], ["O", "18f", 0.0119, 0.2037, 0.608], ["O", "18f", 0.0209, 0.7791, 0.9282], ["O", "18f", 0.1086, 0.5559, 0.8633]], "relaxed_in": "r²SCAN", "starting_structure": "a calculated one from the Materials Project", "slab": {"atoms": 180, "thickness_A": 21.9, "surface_cell": {"a": 12.51, "b": 12.51, "gamma": 113.1}}}, "ground_state": {"method": "r²SCAN", "program": "dft", "energy_above_hull_meV_per_atom": 15, "magnetic_order": "none"}, "notes_on_the_results": {"notes": ["Relaxing moves O atoms by up to 2.5 Å, so the values are of a face that has rearranged, and may no longer end as it was cut.", "The gap is wider than any in our tests, so the band edges may be off by more than in those.", "The remaining notes are on the crystal's structure and ground state.", "The crystal lies 15 meV per atom above another structure of this formula, a measured one (COD 9010367) in space group P3_121."]}, "run_times": {"this_property": ["The learned potential PET-OMat, first guess at the structure, which DFT may not use (36 atoms): 13 s on 4 vCPUs (AMD EPYC).", "The learned potential PET-OMat, screening and relaxations of candidate slabs, 4 runs: from 4.8 min (at most 128 atoms, 1 face) to 23 min (at most 128 atoms, 10 faces) on 16 vCPUs, summing to 54 min.", "r²SCAN relaxation in a fixed cell, 6 runs (cell with vacuum): from 30 s (36 atoms, 8 k-points, 5 steps) to 4.9 min (180 atoms, 4 k-points, 7 steps) on 16 vCPUs, summing to 9.8 min.", "r²SCAN single point, 8 runs (cell with vacuum): from 6 s (36 atoms, 8 k-points) to 53 s (180 atoms, 4 k-points) on 16 vCPUs, summing to 3.9 min.", "r²SCAN single point, 4 runs (36 atoms): from 16 s (3 k-points, cell with vacuum) to 42 s (24 k-points) on 4 vCPUs (Intel Xeon), summing to 1.9 min.", "r²SCAN single point with band energies, 3 runs (cell with vacuum): from 50 s (108 atoms, 4 k-points, bands at 14 k-points) to 5.2 min (180 atoms, 4 k-points, bands at 14 k-points) on 16 vCPUs, summing to 6.9 min.", "r²SCAN single point with band energies (36 atoms, 16 k-points, bands at 1 k-point): 18 s on 4 vCPUs (Intel Xeon).", "HSE06 single point with band energies (36 atoms, 16 k-points, bands at 1 k-point): 25 s on 16 vCPUs (AMD EPYC).", "HSE06 single point, 3 runs (cell with vacuum): from 17 s (36 atoms, 3 k-points) to 85 s (72 atoms, 3 k-points) on 16 vCPUs, summing to 2.3 min.", "Together these used 21 vCPU-hours.", "These runs were for 3 cuts of its faces together."]}}